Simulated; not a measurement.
{"reaction": "[V(H₂O)₆]³⁺ + NH₃ ⇌ [V(NH₃)(H₂O)₅]³⁺ + H₂O", "what": "Binding of NH₃, to give V(III) with 1 × ammonia, at a net charge of +3", "ligand": {"name": "ammonia", "as_a_neutral_molecule": "NH₃", "SMILES_without_its_movable_protons,_and_with_its_donors_numbered": "[NH3:1]"}, "about": "An equilibrium in water at 25 °C and infinite dilution, of the sort that decides what wet etches, cleans and polishes dissolve and keep in solution. A complex here has one central atom, and is given in its lowest form found, with whatever number of bound waters that has. Ions and ligands are crossed to fill series, so many of these species would really precipitate, polymerise or react further, or form too slowly to be seen, and none of that is considered.", "series": ["Binding of NH₃, to give M(III) with 1 × ammonia, at a net charge of +3", "Binding of L, with a charge of 0, to give V(III) with 1 × L, at a net charge of +3", "Binding of NH₃, to give V(III) with n × ammonia, at a net charge of +3"], "method": {"solvent": "There are two models of the water, both inside a continuum. The fuller one gives each solute 12 explicit outer waters, beyond any that are bound to its centre. The other has no outer waters. The continuum has no hydrogen bonds, and hydrates small or highly charged ions too weakly, so without outer waters a reaction that neutralises charge is often too favourable by many powers of ten.", "structures": "The learned potential OrbMol-v2, with a cheap continuum and corrections from DFT, searched the number of bound waters, the donors, the protons' places, the shape and the conformation. The lowest forms were then relaxed in B3LYP-D4 by PySCF, in C-PCM water with SMD's radii, with def2-SVP on H to F, def2-TZVP on heavier atoms (less the main groups' f functions), and diffuse functions on N, chalcogens and halogens. They were ranked by their free energy in ωB97M-V, the main method, less 8 kJ/mol for each bound water, which is our estimate of its gain from outer waters. The lowest was given outer waters, as were any close second and any likely form with one or two more bound waters, which may last only among outer ones. The lowest of those was then taken, by that method and the potential's vibrations, or by DFT's own where those were in doubt. It's used in every method. The model with no outer waters uses the form from which that cluster was begun, which needn't be its own lowest. Except under its clusters, a species is described below as it is with no outer waters.", "outer_waters": "The learned potential searched about 250 arrangements of the outer waters on that form, and B3LYP-D4 relaxed the whole of the likeliest cluster in which the solute keeps its protons and ligands. Its vibrations are from one-sided differences of DFT's forces, less the potential's estimate of their anharmonic error. A solute X has the chemical potential of X(H₂O)₁₂, less that of (H₂O)₁₂ at a twelfth of the liquid's concentration. One minimum so stands for the liquid's many arrangements. Bound waters may come off as it relaxes, which leaves more than 12 outer ones, and those further ones are subtracted at water's own chemical potential. The solute's conformation isn't searched again among the waters, so it may keep an inner hydrogen bond that they would really open. A free ligand, or an ion with only water's ligands, usually has the mean of two or three independent searches. Any CCSD(T) value with outer waters is ωB97M-V's, plus what CCSD(T) changes in the reaction without them, in which each proton is for this counted as H₃O⁺ less H₂O. There is none if a species has another form among the waters.", "free_energies": "All methods share the terms for nuclear motion: a rigid rotor with B3LYP-D4's unscaled harmonic vibrations, from differences of its forces, with Grimme's free-rotor entropy for modes under about 100 cm⁻¹. Small imaginary wavenumbers, which waters' nearly free turns often give, count as real. The terms include the spin's multiplicity and the symmetry number, which for a complex and its clusters is that of its donors on the nearest ideal polyhedron, halved if it's chiral and its ligand isn't. A linear complex has the whole molecule's, if that is larger. Other forms, conformers and orbital degeneracy aren't counted. Solutes are at 1 mol/L, and water is the pure liquid.", "energies": "Final energies are single points by PySCF, in the def2-TZVPD basis with density fitting, in SMD's continuum of water at 25 °C, with SMD18's radii for Br and I and at least 2 Å for each metal. Elements past Kr have def2's scalar-relativistic core potentials, and there is no other relativity, no spin–orbit coupling and no counterpoise correction. The second continuum is C-PCM, with 1.2 times the van der Waals radii (1.32 Å for H, and at least 2.4 Å for metals) and no surface tensions. The values in a vacuum are on the same structures. There most ions with two or more negative charges don't bind their last electrons, which only the basis holds in. Open shells are unrestricted. Several fillings of the centre's open shell were tried where its levels lie close.", "water": "With outer waters, a water molecule's chemical potential is the step from (H₂O)₁₂ to (H₂O)₁₃, by the means of about 16 searches of each. Without them, it's that of one molecule in the continuum, at 55.34 mol/L.", "properties": "Charges, spins and Wiberg's bond orders are of ωB97M-V's orbitals in SMD, in intrinsic atomic orbitals that are built on the free atoms' Hartree–Fock orbitals. The frontier levels are that calculation's too, where the lowest empty one is often a diffuse state, and the dipole is about the centre of mass.", "tests": "Of 464 species that were searched again with twice the starts, 13 came out over 14 kJ/mol lower with outer waters, which is 2.5 powers of ten in a constant, and 13 as much higher. The largest fall was 25 kJ/mol. Of 925 searches of outer waters on ions that had several, 1 ended over 25 kJ/mol above their middle one, or the lower of two. Such a stray is left out, but wouldn't be noticed in a complex with a ligand, which nearly always has only one. In 189 reactions with no outer waters, ωB97M-V/def2-QZVPPD was 2.9 kJ/mol from the main method on average (4.2% of their free energies' mean size). In 189 reactions with no outer waters, ωB97M-V by Psi4 was 0.9 kJ/mol from the main method on average (1.3% of their free energies' mean size).", "runs": "The runs below include those on rival forms, whose warnings needn't apply to the forms that are used."}, "results": [{"model": "with 12 outer waters", "equation": "[V(H₂O)₆]³⁺ + NH₃ ⇌ [V(NH₃)(H₂O)₅]³⁺ + H₂O", "known_error": "Against 553 binding constants that were measured, or follow from measured constants, ωB97M-V's values with 12 outer waters were 2.5 powers of ten off on average (50% of their mean size), with a mean error of +1.8. The other methods' average misses were: PBE0-D3(BJ) 3.3, r²SCAN-D4 2.9, CCSD(T) 2.5 (on 131). Between like-charged cases that differ only in the ion or the ligand, the 2741 changes were off by 67% of their measured mean size, and 92% of the 1754 of a power of ten or more had the right sign. Within one oxidation state, the 2708 changes were off by 67% of their measured mean size, and 92% of the 1736 of a power of ten or more had the right sign. The check of ωB97M-V, whose marks were 2 powers of ten, 50% and 85%, was missed. For the 270 with a ligand that we class, like this one, as binding by one donor, the mean error was +0.3, with a standard deviation of 1.9. For the 23 with this ligand, the mean error was +1.3, with a standard deviation of 1.1. Too few have this case's charges or this ion to give an error for those.", "scatter": "Independent searches of one solute's outer waters scatter by about 6 kJ/mol, which here is a standard deviation of about 1.3 in the value.", "log₁₀ K of binding": {"ωB97M-V": 2.1, "PBE0-D3(BJ)": 2.7, "r²SCAN-D4": 2.3}, "agreement": "The 3 methods agree in sign, and span 0.6, or 29% of ωB97M-V's value. They share the structures and the model of the water, whose errors aren't in that spread."}, {"model": "with no outer waters", "equation": "[V(H₂O)₆]³⁺ + NH₃ ⇌ [V(NH₃)(H₂O)₅]³⁺ + H₂O", "known_error": "Against 553 binding constants that were measured, or follow from measured constants, ωB97M-V's values with no outer waters were 9.3 powers of ten off on average (185% of their mean size), with a mean error of +9.3. The other methods' average misses were: PBE0-D3(BJ) 10.0, r²SCAN-D4 10.1, LC-ωPBE-D3(BJ) 10.4, CCSD(T) 9.1 (on 188). Between like-charged cases that differ only in the ion or the ligand, the 2741 changes were off by 121% of their measured mean size, and 93% of the 1754 of a power of ten or more had the right sign. Within one oxidation state, the 2708 changes were off by 120% of their measured mean size, and 93% of the 1736 of a power of ten or more had the right sign. The check of ωB97M-V, whose marks were 2 powers of ten, 50% and 85%, was missed. For the 270 with a ligand that we class, like this one, as binding by one donor, the mean error was +6.9, with a standard deviation of 5.1. For the 23 with this ligand, the mean error was +3.0, with a standard deviation of 1.5. Too few have this case's charges or this ion to give an error for those.", "log₁₀ K of binding": {"ωB97M-V": 5.9, "PBE0-D3(BJ)": 6.8, "r²SCAN-D4": 6.2, "LC-ωPBE-D3(BJ)": 7.0}, "agreement": "The 4 methods agree in sign, and span 1.1, or 19% of ωB97M-V's value. They share the structures and the model of the water, whose errors aren't in that spread.", "in_another_continuum": {"ωB97M-V in C-PCM": 7.0}}], "free_energy's_parts_kJ_per_mol": {"ωB97M-V energy in a vacuum": -55.2, "ωB97M-V SMD solvation": 10.5, "B3LYP-D4 nuclear motion, with spin and symmetry": 11.2, "total with no outer waters": -33.4, "ωB97M-V change to the model with outer waters": 21.3, "total with 12 outer waters": -12.1}, "species": [{"species": "[V(H₂O)₆]³⁺", "spin": "triplet", "spins_tried": ["triplet"], "ωB97M-V_⟨S²⟩": 2.004, "coordination_number": 6, "shape": "octahedral", "bonds_to_the_centre": [{"donor": "H₂O", "B3LYP-D4_lengths_Å": [2.014, 2.016, 2.017, 2.018, 2.018, 2.019], "ωB97M-V_bond_orders": [0.4, 0.39, 0.39, 0.39, 0.39, 0.39]}], "ωB97M-V_charges_e": {"V": 1.59, "H₂O, on average": 0.24}, "ωB97M-V_spin_on_the_centre": 1.97, "most_positive_proton": {"on": "O", "ωB97M-V_charge_e": 0.457, "B3LYP-D4_bond_length_Å": 0.973}, "ωB97M-V_levels_eV": {"highest filled": -11.356, "lowest empty": -1.469}, "ωB97M-V_dipole_D": 0.09, "ωB97M-V_SMD_solvation_energy_kJ_per_mol": -1958.1, "B3LYP-D4_zero_point_energy_kJ_per_mol": 390.8, "B3LYP-D4_symmetric_stretch_of_the_bonds_to_the_centre_cm⁻¹": 462, "symmetry_number": 24, "searched": {"relaxations by the learned potential": 396, "constitutions ranked by DFT": 11, "forms that DFT began to relax": 12}, "other_forms": [{"form": "[V(H₂O)₇]³⁺", "spin": "triplet", "shape": "capped octahedral", "donors": {"H₂O": 7}, "free_energy_above_it_with_no_outer_waters_kJ_per_mol": {"ωB97M-V": 31.0, "PBE0-D3(BJ)": 37.1, "r²SCAN-D4": 25.1, "LC-ωPBE-D3(BJ)": 40.8}}], "its_clusters_with_outer_waters": [{"hydrogen_bonds_given_to_the_outer_waters": 12, "hydrogen_bonds_taken_from_them": 0, "ωB97M-V_charge_on_them_e": 1.01, "B3LYP-D4_bonds_to_the_centre_Å": {"H₂O": [1.997, 2.002, 2.017, 2.025, 2.027, 2.049]}, "ωB97M-V_chemical_potential_less_that_with_no_outer_waters_kJ_per_mol": -100.6}, {"hydrogen_bonds_given_to_the_outer_waters": 12, "hydrogen_bonds_taken_from_them": 0, "ωB97M-V_charge_on_them_e": 1.0, "B3LYP-D4_bonds_to_the_centre_Å": {"H₂O": [1.995, 2.015, 2.022, 2.028, 2.03, 2.049]}, "ωB97M-V_chemical_potential_less_that_with_no_outer_waters_kJ_per_mol": -93.8}, {"hydrogen_bonds_given_to_the_outer_waters": 12, "hydrogen_bonds_taken_from_them": 0, "ωB97M-V_charge_on_them_e": 1.02, "B3LYP-D4_bonds_to_the_centre_Å": {"H₂O": [1.991, 2.0, 2.016, 2.017, 2.039, 2.046]}, "ωB97M-V_chemical_potential_less_that_with_no_outer_waters_kJ_per_mol": -111.9}]}, {"species": "NH₃", "spin": "singlet", "most_positive_proton": {"on": "N", "ωB97M-V_charge_e": 0.304, "B3LYP-D4_bond_length_Å": 1.023}, "ωB97M-V_most_negative_donor's_charge_e": -0.91, "ωB97M-V_levels_eV": {"highest filled": -10.225, "lowest empty": 1.528}, "ωB97M-V_dipole_D": 2.06, "ωB97M-V_SMD_solvation_energy_kJ_per_mol": -13.8, "B3LYP-D4_zero_point_energy_kJ_per_mol": 88.7, "symmetry_number": 3, "searched": {"relaxations by the learned potential": 88, "constitutions ranked by DFT": 1, "forms that DFT began to relax": 1}, "its_clusters_with_outer_waters": [{"hydrogen_bonds_given_to_the_outer_waters": 0, "hydrogen_bonds_taken_from_them": 1, "ωB97M-V_charge_on_them_e": -0.11, "ωB97M-V_chemical_potential_less_that_with_no_outer_waters_kJ_per_mol": 13.4}, {"hydrogen_bonds_given_to_the_outer_waters": 0, "hydrogen_bonds_taken_from_them": 1, "ωB97M-V_charge_on_them_e": -0.12, "ωB97M-V_chemical_potential_less_that_with_no_outer_waters_kJ_per_mol": 7.4}, {"hydrogen_bonds_given_to_the_outer_waters": 1, "hydrogen_bonds_taken_from_them": 1, "ωB97M-V_charge_on_them_e": -0.1, "ωB97M-V_chemical_potential_less_that_with_no_outer_waters_kJ_per_mol": 12.0}]}, {"species": "[V(NH₃)(H₂O)₅]³⁺", "spin": "triplet", "spins_tried": ["triplet"], "ωB97M-V_⟨S²⟩": 2.005, "coordination_number": 6, "shape": "octahedral", "opposite_each_other": ["H₂O and H₂O", "H₂O and H₂O", "H₂O and NH₃"], "bonds_to_the_centre": [{"donor": "NH₃", "B3LYP-D4_lengths_Å": [2.099], "ωB97M-V_bond_orders": [0.43]}, {"donor": "H₂O", "B3LYP-D4_lengths_Å": [2.008, 2.009, 2.018, 2.023, 2.065], "ωB97M-V_bond_orders": [0.41, 0.41, 0.4, 0.39, 0.33]}], "ωB97M-V_charges_e": {"V": 1.57, "NH₃": 0.28, "H₂O, on average": 0.23}, "ωB97M-V_spin_on_the_centre": 2.0, "most_positive_proton": {"on": "O", "ωB97M-V_charge_e": 0.459, "B3LYP-D4_bond_length_Å": 0.973}, "ωB97M-V_levels_eV": {"highest filled": -11.248, "lowest empty": -1.344}, "ωB97M-V_dipole_D": 4.13, "ωB97M-V_SMD_solvation_energy_kJ_per_mol": -1930.6, "B3LYP-D4_zero_point_energy_kJ_per_mol": 428.3, "symmetry_number": 4, "searched": {"relaxations by the learned potential": 132, "constitutions ranked by DFT": 4, "forms that DFT began to relax": 7}, "other_forms": [{"form": "[V(NH₃)(H₂O)₆]³⁺", "spin": "triplet", "shape": "capped octahedral", "donors": {"NH₃": 1, "H₂O": 6}, "free_energy_above_it_with_no_outer_waters_kJ_per_mol": {"ωB97M-V": 31.5, "PBE0-D3(BJ)": 37.0, "r²SCAN-D4": 24.7, "LC-ωPBE-D3(BJ)": 40.9}}], "B3LYP-D4_harmonic_wavenumbers_cm⁻¹": "59 92 104 131 137 151 165 174 174 185 188 197 205 224 243 245 283 291 307 336 396 402 453 459 461 466 639 650 664 675 677 692 706 1268 1573 1574 1580 1582 1583 1585 1588 3431 3534 3539 3707 3711 3712 3716 3723 3790 3791 3793 3793 3798", "B3LYP-D4_atoms_Å": "V 0.000 0.000 0.000; N -2.031 0.443 0.289; H -2.271 1.388 -0.028; H -2.636 -0.205 -0.228; H -2.310 0.379 1.275; O 1.992 -0.438 -0.319; O 0.419 1.946 0.334; O -0.156 0.378 -1.966; O 0.166 -0.389 1.978; O -0.401 -1.942 -0.320; H 0.914 -0.907 2.323; H 1.253 2.342 0.025; H -0.530 1.208 -2.312; H -0.891 -2.489 0.320; H 2.463 -1.013 0.309; H -0.067 0.275 2.651; H 2.607 0.273 -0.569; H 0.159 2.398 1.155; H 0.218 -2.519 -0.800; H 0.502 0.051 -2.605", "its_clusters_with_outer_waters": [{"hydrogen_bonds_given_to_the_outer_waters": 11, "hydrogen_bonds_taken_from_them": 1, "ωB97M-V_charge_on_them_e": 0.89, "B3LYP-D4_bonds_to_the_centre_Å": {"NH₃": [2.122], "H₂O": [1.97, 2.005, 2.017, 2.056, 2.093]}, "ωB97M-V_chemical_potential_less_that_with_no_outer_waters_kJ_per_mol": -78.9}], "the_first_cluster's_B3LYP-D4_atoms_Å": "V 0.000 0.000 0.000; N -2.112 0.092 -0.183; H -2.570 0.146 0.731; H -2.406 0.921 -0.708; H -2.504 -0.725 -0.666; O 2.071 -0.179 0.247; O -0.095 1.846 0.807; O 0.250 0.851 -1.760; O -0.242 -0.757 1.896; O 0.021 -1.847 -0.781; H 0.616 -0.988 2.336; H 0.684 2.475 0.711; H -0.137 1.761 -1.958; H -0.802 -2.252 -1.180; H 2.340 -0.354 1.185; H -0.660 -0.103 2.520; H 2.659 0.550 -0.100; H -0.430 1.885 1.745; H 0.828 -2.114 -1.292; H 1.104 0.733 -2.284; O -0.777 3.210 -2.230; H -0.238 3.966 -1.899; H -0.916 3.387 -3.173; O 2.526 0.520 -3.016; H 3.054 1.003 -2.343; H 2.663 -0.426 -2.800; O 2.488 -2.049 -1.811; H 2.700 -1.584 -0.976; H 3.051 -2.838 -1.836; O 2.669 3.966 3.113; H 2.258 4.735 3.541; H 3.624 4.104 3.220; O 1.743 1.610 4.249; H 1.951 1.624 5.196; H 2.116 2.448 3.882; O 0.734 5.310 -1.190; H 1.326 5.745 -1.825; H 0.186 6.026 -0.828; O -2.951 2.475 4.696; H -2.947 3.445 4.732; H -3.006 2.197 5.624; O 3.552 1.795 -0.762; H 3.050 2.536 -0.331; H 4.472 1.878 -0.469; O 1.914 3.501 0.500; H 1.562 4.272 -0.003; H 2.198 3.811 1.391; O -0.840 1.423 3.312; H 0.001 1.546 3.811; H -1.575 1.811 3.846; O -2.303 -2.692 -1.702; H -2.383 -2.745 -2.668; H -2.601 -3.557 -1.378; O 2.267 -0.691 2.871; H 2.185 0.122 3.431; H 2.857 -1.301 3.338"}], "run_times": ["a search by a learned potential (OrbMol-v2, with a cheap continuum), with single points by B3LYP-D4 in C-PCM water in PySCF, 3 runs (3 to 22 atoms): 18 to 143 s each on 8 vCPUs (AMD EPYC, Intel Xeon).", "relaxation of the likeliest forms by B3LYP-D4 in C-PCM water, in PySCF, 3 runs (22 to 23 atoms): 965 to 1,210 s each on 8 vCPUs (AMD EPYC, Intel Xeon).", "a search by a learned potential (OrbMol-v2, with a cheap continuum), with single points and forces by B3LYP-D4 in C-PCM water in PySCF, 3 runs (22 to 23 atoms): 222 to 253 s each on 8 vCPUs (AMD EPYC).", "relaxation of the likeliest forms by B3LYP-D4 in C-PCM water, in PySCF, 2 runs (3 to 4 atoms): 17 to 23 s each on 4 vCPUs (AMD EPYC).", "vibrations by B3LYP-D4 in C-PCM water, in PySCF, 2 runs (3 to 4 atoms): 5 to 7 s each on 4 vCPUs (AMD EPYC).", "def2-TZVPD single points in PySCF, in four functionals in SMD water, and in ωB97M-V also in C-PCM and a vacuum, 10 runs (3 to 23 atoms): 11 to 947 s each on 4 vCPUs (AMD EPYC, Intel Xeon).", "vibrations by B3LYP-D4 in C-PCM water, in PySCF, 4 runs (19 to 23 atoms): 336 to 799 s each on 16 vCPUs (AMD EPYC).", "a search of outer waters by a learned potential (OrbMol-v2, with a cheap continuum), 7 runs (40 to 56 atoms): 514 to 934 s each on 32 vCPUs (AMD EPYC, Intel Xeon).", "relaxation with outer waters by B3LYP-D4 in C-PCM water, in PySCF, 7 runs (40 to 56 atoms): 252 to 2,640 s each on 16 vCPUs (AMD EPYC, Intel Xeon).", "vibrations with outer waters by B3LYP-D4 in C-PCM water, in PySCF, 15 runs (40 to 56 atoms): 763 to 3,638 s each on 32 vCPUs (AMD EPYC, Intel Xeon).", "def2-TZVPD single points in PySCF, in three functionals in SMD water, 4 runs (55 to 56 atoms): 1,370 to 1,705 s each on 16 vCPUs (AMD EPYC, Intel Xeon).", "def2-TZVPD single points in PySCF, in three functionals in SMD water, 3 runs (40 atoms): 663 to 699 s each on 8 vCPUs (AMD EPYC)."]}